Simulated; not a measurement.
{"material": "amorphous Pb₁₀Te₉₀ oxide", "nominal_atomic_percent": {"O": 65.52, "Pb": 3.45, "Te": 31.03}, "how_its_cells_were_made": "The learned potential PET-MAD-S 1.6 cooled 6 melts of about 100 atoms (starting temperature 2600 to 3000 K) at 57 to 67 K/ps, with its pressure corrected to DFT's, to 45% of their starting temperature, and then to 300 K in a few ps. VASP, in r²SCAN+rVV10 without spin, then relaxed each glass's atoms and volume at 0 K. Springs kept the hot anions from pairing. So fast a quench leaves more disorder than a real glass has, and the composition may really crystallise or unmix.", "cell": "Number 2 of 6. One cell's values scatter about the glass's.", "atoms_in_the_cell": {"O": 66, "Pb": 4, "Te": 31}, "structure": {"method": "A learned potential's quench, last relaxed in r²SCAN+rVV10 by our DFT code.", "cubic_cell_side_angstrom": 11.72, "positions_angstrom": {"O": [[1.43, 5.35, 11.09], [10.04, 3.79, 8.09], [5.77, 1.64, 7.05], [0.67, 9.63, 5.24], [3.29, 10.11, 6.08], [5.42, 3.24, 9.29], [3.7, 1.03, 9.28], [9.31, 9.01, 9.14], [5.74, 1.27, 3.98], [0.0, 3.02, 0.64], [5.06, 2.03, 0.12], [9.44, 0.42, 1.6], [5.58, 6.62, 3.92], [2.83, 6.0, 8.52], [7.94, 7.86, 3.58], [3.01, 7.88, 10.93], [8.53, 0.63, 7.5], [0.32, 2.59, 5.98], [10.77, 10.03, 0.76], [1.73, 2.97, 3.57], [11.29, 7.32, 0.2], [10.24, 7.82, 5.28], [8.32, 9.5, 1.16], [2.37, 1.78, 0.51], [7.0, 4.57, 0.15], [6.84, 9.28, 10.6], [7.14, 10.0, 7.92], [9.05, 2.58, 11.17], [0.49, 6.61, 7.21], [8.99, 4.12, 1.99], [10.41, 0.35, 5.69], [7.28, 4.19, 7.21], [9.06, 10.23, 4.19], [5.48, 9.58, 1.11], [4.76, 6.6, 1.35], [10.53, 4.92, 11.06], [8.24, 6.93, 10.74], [1.56, 11.03, 0.6], [9.89, 6.35, 2.91], [2.29, 6.51, 1.47], [6.37, 3.53, 2.61], [4.36, 0.15, 1.6], [6.03, 6.05, 9.59], [9.37, 2.93, 5.83], [11.38, 0.85, 11.16], [1.42, 11.71, 7.67], [4.57, 7.92, 8.55], [0.68, 9.26, 10.25], [3.39, 10.2, 9.4], [6.26, 7.14, 6.63], [3.78, 6.99, 6.13], [7.83, 4.97, 4.44], [10.81, 2.15, 3.42], [4.95, 3.92, 4.85], [8.41, 1.01, 3.96], [3.56, 4.15, 1.1], [5.01, 10.34, 3.77], [1.51, 2.18, 9.45], [3.48, 7.98, 3.68], [3.19, 3.49, 7.79], [6.9, 10.96, 5.56], [6.38, 0.66, 9.66], [8.78, 6.15, 8.37], [2.0, 4.73, 5.85], [2.43, 11.21, 3.51], [7.11, 0.15, 0.52]], "Pb": [[10.81, 7.27, 9.41], [0.81, 7.37, 5.12], [3.25, 2.65, 5.6], [4.95, 11.13, 7.55]], "Te": [[0.05, 5.56, 0.7], [10.44, 1.91, 6.98], [3.71, 10.25, 2.41], [7.67, 5.24, 10.04], [9.77, 8.41, 3.58], [6.79, 11.46, 3.66], [10.14, 0.23, 3.73], [10.83, 2.92, 10.66], [8.06, 5.85, 2.8], [6.8, 8.42, 0.62], [5.48, 0.12, 11.32], [1.84, 11.05, 5.43], [2.74, 8.45, 9.12], [7.58, 8.33, 9.02], [0.65, 1.02, 1.07], [3.83, 6.22, 2.98], [4.88, 6.18, 7.67], [8.5, 10.67, 6.67], [9.09, 11.02, 0.18], [5.12, 8.0, 5.19], [0.1, 3.49, 4.26], [3.85, 2.37, 1.63], [9.0, 4.86, 6.85], [1.84, 0.23, 9.44], [6.61, 3.16, 4.51], [3.44, 2.95, 9.57], [7.73, 3.05, 1.08], [3.32, 5.94, 11.65], [6.81, 2.22, 8.45], [0.71, 9.22, 0.4], [1.44, 4.99, 7.63]]}}, "density": {"method": "The volume that VASP's r²SCAN+rVV10 gave after the learned potential's quench.", "known_error": "It was 4% from the measured density (root mean square) in 45 oxide glasses and dense films.", "g_per_cm3": 6.02}, "thermal_conductivity": {"method": "Calculated by the harmonic theory of Allen and Feldman, in r²SCAN+rVV10 without spin, by our plane-wave PAW DFT code. That relaxed the cell's atoms again at its volume, to 0.003 eV/Å, and found its force constants by perturbation theory, at 500 eV and Γ. They were interpolated to 4×4×4 wavevectors, with the long-ranged forces of the Born charges. A mode's diffusivity sums its couplings to the others by the heat flux, and we gave that sum's delta function a Gaussian's standard deviation of 0.87 meV, which is four spacings of the lower half of the modes. The modes have Bose–Einstein statistics, and the structure is frozen at every temperature. Anharmonicity, the long free paths of sound waves, any electrons' heat and a film's interfaces are left out.", "known_error": "It usually reads low, and it failed its check on films. For about 55 bulk oxide glasses at room temperature, it gave a median 0.8 of the measured value, and 0.65 to 1.1 for eight in ten. About a quarter of those were measured as diffusivities, which we multiplied by our own heat capacities. For 19 oxide and nitride films the median was 0.8 too, but that range was 0.5 to 1.6, and it predicted the changes between one laboratory's films no better than assuming none. In–Zn and In–Ga–Zn oxides read 0.45 to 0.75, and no oxide of Hf or Zr could be checked. Other temperatures are nearly unchecked, and the cold values can be much lower still, as Si₃N₄'s was at 100 K.", "at_300_k_w_per_m_k": 0.506, "along_x_y_and_z_at_300_k_w_per_m_k": [0.441, 0.589, 0.487], "by_temperature_w_per_m_k": {"100 K": 0.286, "150 K": 0.371, "200 K": 0.432, "250 K": 0.475, "300 K": 0.506, "400 K": 0.544, "500 K": 0.566, "600 K": 0.578}}, "dielectric_response": {"method": "Perturbation theory in r²SCAN+rVV10 by our DFT code, on a shifted 2×2×2 mesh, with the ions' part from the harmonic modes at Γ. One soft mode can dominate that part in a cell.", "known_error": "These weren't themselves checked against measurements. In 356 oxide cells both constants were a median 2% above those of a method in VASP, whose static constant erred by about 25% against measured oxides. That one was 1.6 to 1.8 times too high for five of nine films with much La or Zr, and only 0.4 to 0.6 of the four highest measured constants, those of Nb₂O₅, SrTa₂O₆, LaLuO₃ and a bismuth borate.", "electronic_dielectric_constant": 4.73, "static_dielectric_constant": 23.4, "mean_born_charges_e": {"O": -2.27, "Pb": 3.2, "Te": 4.41}}, "run_times": ["r²SCAN+rVV10 relaxation, perturbation theory with a field and Allen–Feldman sums in our DFT code (101 atoms): 857 s on 16 vCPUs (AMD EPYC)."]}